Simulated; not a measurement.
{"formula": "Pd8AuSb2", "space_group": "Cm", "property": "plasma frequency and Fermi velocity", "method": {"name": "r²SCAN", "program": "The DFT code and BoltzTraP2 26.3.1", "known_error": "In our tests on 28 metals, its plasma frequencies missed the measured ones by 13% in the median and were mostly too high, most of all in the magnets Fe and FeSn, at 1.7 and 2.6 times the measured."}, "notes": ["BoltzTraP2 interpolated the bands from 844 irreducible k-points. The sums over the Fermi surface are at 300 K, without spin–orbit coupling. The plasma frequency is Drude's, unscreened. All electrons are taken to have one mean free path λ, which isn't calculated. Correlations that make electrons heavier are left out."], "values": {"plasma_frequency_eV": 3.84, "rms_fermi_velocity_1e5_m_per_s": 4.54, "resistivity_times_mean_free_path_1e-16_ohm_m2": 16.4, "lowest_plasma_frequency_eV": 3.2, "highest_plasma_frequency_eV": 4.51, "resistivity_times_mean_free_path_along_best_axis_1e-16_ohm_m2": 12.5, "resistivity_times_mean_free_path_along_worst_axis_1e-16_ohm_m2": 22.3}, "structure": {"cell": {"a": 7.312, "b": 13.495, "c": 4.674, "beta": 126.79}, "sites": [["Pd", "2a", 0, 0, 0], ["Pd", "2a", 0.2413, 0, 0.7371], ["Pd", "4b", 0.068, 0.3659, 0.9456], ["Pd", "4b", 0.2832, 0.1721, 0.1565], ["Pd", "4b", 0.2927, 0.3111, 0.6593], ["Au", "2a", 0.5451, 0, 0.4602], ["Sb", "4b", 0.0172, 0.1566, 0.3819]], "relaxed_in": "r²SCAN", "starting_structure": "a calculated one from the Alexandria database"}, "ground_state": {"method": "r²SCAN", "program": "dft", "energy_above_hull_meV_per_atom": 53, "magnetic_order": "none"}, "notes_on_the_results": {"notes": ["The plasma frequency is 4.51 eV at 5° from c, 3.69 along b and 3.20 at 5° from the normal to the bc plane, with a root mean square of 3.84. On their own k-mesh, these sums have 0.46 states per eV and atom at the Fermi level.", "The resistivity times λ is 12.5 × 10⁻¹⁶ Ω m² at 7° from c, 17.1 along b and 22.3 at 7° from the normal to the bc plane, with a harmonic mean of 16.4."]}, "run_times": {"this_property": ["r²SCAN single point with band energies, 5 runs (11 atoms, 240 k-points): from 31 s (bands at 128 k-points) to 2.1 min (bands at 844 k-points) on 16 vCPUs (Intel Xeon), summing to 6.1 min.", "BoltzTraP2, band interpolation and Boltzmann transport, 3 runs (11 atoms, 5 bands): from 4 s (128 irreducible k-points) to 6 s (844 irreducible k-points) on 4 vCPUs (AMD EPYC), summing to 16 s.", "Together these used 99 vCPU-minutes."]}}